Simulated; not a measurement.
{"formula": "LiTlIn2I4", "space_group": "P2/m", "property": "refractive index and optical absorption", "method": {"name": "r²SCAN+rVV10 by independent particles, moved to HSE06's gap, without excitons, local fields, phonons or spin–orbit coupling", "program": "dft", "known_error": "In our tests on 54 crystals with direct gaps over 1.2 eV, it missed the refractive index measured below the gap by 3% on average, while Abbe numbers were about a quarter too high, and absorption near the edge was often only half the measured."}, "notes": ["If p, d or f levels of Tl and I form a band edge, spin–orbit coupling mixes them, which can brighten a weak or forbidden transition, though not one that parity forbids, and can shrink the spread between polarisations.", "The onsets share the error of HSE06's gap. In our tests on ten halides of Tl or Pb, HSE06 without spin–orbit coupling missed the measured gap by 0.3 eV on average, either way.", "In our tests on five halides of Tl or Pb, HSE06's gap with the coupling was 0.4 to 1.0 eV narrower than the measured one.", "The remaining notes are on the crystal's structure and ground state.", "Without spin–orbit coupling, the gap in r²SCAN+rVV10 of a halide of Tl or Pb is typically about 10% too narrow.", "With spin–orbit coupling a gap in r²SCAN+rVV10 is usually too narrow, so it needn't be nearer the real one than the gap without."], "caution": "Some of these results are doubtful; see the notes after them.", "values": {"refractive_index_at_long_wavelengths": 2.48, "electronic_permittivity": 6.14, "refractive_index_at_589_nm": 2.78, "refractive_index_at_589_nm_by_polarisation": {"along b": 2.75, "at 32° from a": 2.78, "at 51° from c": 2.81}, "birefringence_at_long_wavelengths": 0.057, "birefringence_at_589_nm": 0.061, "abbe_number": null, "onset_of_direct_absorption_at_1_per_μm_eV": 2.0, "onset_above_band_gap_eV": 0.38, "onset_of_direct_absorption_at_10_per_μm_eV": 2.89, "direct_absorption_at_589_nm_per_μm": 1.4, "efficiency_of_an_ideal_solar_cell_0.5_μm_thick_by_direct_absorption_percent": 18.7}, "structure": {"cell": {"a": 8.257, "b": 4.675, "c": 8.292, "beta": 108.48}, "sites": [["Li", "1a", 0, 0, 0], ["Tl", "1f", 0, 0.5, 0.5], ["In", "1e", 0.5, 0.5, 0], ["In", "1g", 0.5, 0, 0.5], ["I", "2m", 0.2347, 0, 0.7697], ["I", "2n", 0.2245, 0.5, 0.2223]], "relaxed_in": "r²SCAN+rVV10", "starting_structure": "a calculated one from the Alexandria database"}, "ground_state": {"method": "r²SCAN+rVV10", "program": "dft", "energy_above_hull_meV_per_atom": 71, "magnetic_order": "none"}, "notes_on_the_results": {"notes": ["Every transition is moved up by 0.30 eV, which makes the least direct gap 1.75 eV, as in HSE06. The band gap in HSE06 is 1.63 eV, and without phonons nothing is absorbed between the two.", "The transition across r²SCAN+rVV10's least direct gap, at Γ, is weak: its Kane energy 2|p|²/m is 0.62 eV, as a mean over polarisations. The first transition at that point whose mean Kane energy is 1 eV or more lies 1.38 eV higher.", "Some polarisation reaches 1 per μm at 1.94 eV, and at 2.04 eV all of them do, a spread of 0.09 eV. The first polarisation lies along b and the last at 25° from c, 90° apart.", "Up to 9 eV, the mean ε₂, smoothed by 0.1 eV, has peaks of 12 at 4.7 eV and 4.7 at 7.5 eV.", "Light of 589 nm lies above the direct gap, so the index there is the real part of a complex one, which we haven't tested and which can change fast with the wavelength. The mean index rises by 0.2256 from 656 to 486 nm, for an Abbe number of 7.9, which doesn't count, since the crystal absorbs at or near those wavelengths.", "Sunlight (AM1.5G) offers 24.7 mA/cm² above the band gap of 1.63 eV, of which a film 500 nm thick on a mirror, with no reflection at its front, absorbs 15.4 by direct transitions. With only the radiative loss of a perfect absorber with that gap, a film's efficiency would be 18.7%.", "Spin–orbit coupling, which is left out, narrows the least direct gap by 0.17 eV, and may move the onsets by as much. The absorption at 589 nm could then be much stronger."]}, "run_times": {"this_property": ["HSE06 single point with band energies (8 atoms, 54 k-points, bands at 1 k-point): 11 s on 16 vCPUs (Intel Xeon).", "r²SCAN+rVV10 single point with independent-particle optics (8 atoms, 54 k-points, 107 bands, k·p interpolation between the k-points): 62 s on 4 vCPUs (Intel Xeon).", "r²SCAN+rVV10 single point with independent-particle optics (8 atoms, 54 k-points, 1 k-point for the optics, 15 empty bands): 29 s on 4 vCPUs (Intel Xeon).", "Together these used 9.0 vCPU-minutes."]}}